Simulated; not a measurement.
{"formula": "Ag2AuV3S6", "space_group": "P-62m", "property": "band gap", "method": {"name": "HSE06, without phonons or spin–orbit coupling", "program": "dft", "known_error": "In our tests on 44 magnetic insulators of 3d metals, HSE06 missed the measured gap, mostly an edge of absorption, by 0.7 eV on average, and was usually too wide."}, "notes": ["Whether the gap is direct is judged in the zone of the magnetic cell, which is twice as large as the crystal's primitive cell and folds its bands.", "HSE06 can open a false gap in a magnetic chalcogenide, pnictide or intermetallic compound of V, Cr, Fe, Co or Ni that is really a metal, or make a real gap far too wide: in one of our tests three times the measured one.", "HSE06 with spin–orbit coupling isn't set up here for magnets.", "Spin–orbit coupling, which is left out, may change this gap."], "caution": "The crystal's structure or ground state is in some doubt; see the notes after the results.", "values": {"band_gap_eV": 0.14, "gap_type": "indirect", "least_direct_gap_eV": 0.39, "band_gap_with_spin_orbit_eV": null, "sizes_of_the_largest_moments_within_atomic_spheres_μB": {"V": 1.26}}, "structure": {"cell": {"a": 5.611, "c": 7.613}, "sites": [["Ag", "2c", "1/3", "2/3", 0], ["Au", "1a", 0, 0, 0], ["V", "3g", 0.3328, 0, 0.5], ["S", "2e", 0, 0, 0.3101], ["S", "4h", "1/3", "2/3", 0.3131]], "relaxed_in": "r²SCAN", "starting_structure": "a calculated one, made by putting other elements into a structure from the Materials Project or the Crystallography Open Database and relaxing it with the learned potential PET-OMat"}, "ground_state": {"method": "r²SCAN", "program": "dft", "energy_above_hull_meV_per_atom": 1, "band_gap_eV": 0.0, "band_gap_with_spin_orbit_eV": 0.0, "magnetic_order": "antiferromagnetic"}, "notes_on_the_results": {"notes": ["The remaining notes are on the crystal's structure and ground state.", "DFT often gives a metal weak moments that the real one lacks, so this one's may not be real.", "In its magnetic order, a distortion strains the crystal by up to 0.4% and shifts atoms by up to 0.02 Å, which is averaged out in the structure that is given.", "The ground state's bands, in r²SCAN, touch or overlap only slightly, and that functional can close a real gap."]}, "run_times": {"this_property": ["HSE06 single point with band energies, 4 runs (24 atoms, 54 k-points, spin-polarised): from 2.9 min (bands at 8 k-points) to 3.8 min (bands at 5 k-points) on 32 vCPUs (AMD EPYC), summing to 13 min.", "PBEsol+U single point, 2 runs (24 atoms, 8 k-points, spin-polarised): 54 to 69 s each on 4 vCPUs (AMD EPYC).", "PBEsol+U search for the lowest filling of the orbitals (24 atoms, 8 k-points, spin-polarised, light settings): 4.8 min on 4 vCPUs (AMD EPYC).", "PBEsol+U single point, 2 runs (24 atoms, 8 k-points, spin-polarised): 20 s to 1.9 min each on 4 vCPUs (AMD EPYC).", "Together these used 7.8 vCPU-hours."]}}